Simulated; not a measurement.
{"formula": "Ca2Ni4RhSb3", "space_group": "P-4m2", "property": "relaxed structure and formation energy", "method": {"name": "r²SCAN", "program": "dft", "known_error": "On magnetic metals in our tests, it missed measured formation enthalpies by 0.08 eV per atom and volumes by 2% on average. Its competing phases and elements may have used any of our builds. Put on one zero, their energies agreed within 0.13 meV per atom in nine of ten, but about one magnetic run in fifty ended in another state."}, "notes": ["A learned potential took the relaxation's first steps, and DFT finished it. No distortion of lower symmetry was looked for, except any that an order of spins or orbitals brings, so the crystal may be unstable against one.", "The values with spin–orbit coupling rest on a further run, with no atom moved and the spins started along c. All the others leave it out.", "The hull is built from a list of measured and predicted phases of these elements, in the same method. Most of those were relaxed by a learned potential and then loosely by DFT, which in a few left the potential's cell as it was.", "In our tests the cohesive energies of 22 transition metals missed by 0.4 eV per atom on average, and a compound carries its elements' errors in proportion.", "The states at the Fermi level are averaged over about 0.1 eV.", "A label such as Ni1 counts that element's sites, in the structure's order.", "Our list of phases has no other structure of this formula, so none was compared.", "The magnetic orders were compared without spin–orbit coupling, which is strong on Rh, and can change which is lowest."], "caution": "Some of these results are doubtful; see the notes after them.", "values": {"formation_energy_eV_per_atom": -0.481, "energy_above_hull_meV_per_atom": 77, "cohesive_energy_eV_per_atom": 4.07, "band_gap_eV": 0.0, "states_at_fermi_level_per_eV_per_atom": 0.79, "unenhanced_sommerfeld_coefficient_mJ_per_K2_per_mol_of_atoms": 1.86, "density_g_per_cm3": 7.05, "volume_Å3_per_atom": 18.45, "magnetic_order": "antiferromagnetic", "kind_of_order_is_decided_in_this_method": false, "net_moment_μB_per_formula_unit": 0.0, "formation_energy_with_spin_orbit_eV_per_atom": -0.479, "band_gap_with_spin_orbit_eV": 0.0, "states_at_fermi_level_with_spin_orbit_per_eV_per_atom": 0.79, "dimensions_of_bonding": 3, "is_polar": false, "nearest_neighbours_Å": {"Ni–Sb": 2.48, "Ni–Rh": 2.5, "Ca–Ni": 3.22}, "neighbours": {"Ca": "8 Ni (4 at 3.22 and 4 at 3.37 Å), 6 Sb (4 at 3.23 and 2 at 3.32 Å) and 2 Rh at 3.32 Å", "Ni1 and Ni2": "4 Sb at 2.52 Å, 4 Ni at 2.98 Å and 4 Ca at 3.37 Å", "Ni3": "3 Sb (1 at 2.48 and 2 at 2.50 Å), 2 Rh at 2.50 Å and 4 Ca at 3.22 Å", "Rh": "4 Ni at 2.50 Å, 4 Sb at 2.98 Å and 4 Ca at 3.32 Å [distorted cuboctahedron]", "Sb1": "4 Ni at 2.50 Å, 4 Rh at 2.98 Å and 4 Ca at 3.32 Å [distorted cuboctahedron]", "Sb2": "5 Ni (1 at 2.48 and 4 at 2.52 Å) and 4 Ca at 3.23 Å"}, "lowest_mixture_of_other_formulas": [{"formula": "Ni", "share_of_atoms": 0.293}, {"formula": "Ca4Sb3", "space_group": "Pbam", "share_of_atoms": 0.25, "formation_energy_eV_per_atom": -1.208, "structure_is_by_analogy": true}, {"formula": "Ca4Rh7Sb6", "space_group": "Im-3m", "share_of_atoms": 0.243, "formation_energy_eV_per_atom": -0.829, "structure_is_from": "Alexandria"}, {"formula": "NiSb", "space_group": "P6_3/mmc", "share_of_atoms": 0.214, "formation_energy_eV_per_atom": -0.255, "structure_is_from": "the Materials Project"}], "energy_above_that_mixture_meV_per_atom": 77}, "structure": {"cell": {"a": 4.211, "c": 10.403}, "sites": [["Ca", "2g", 0, 0.5, 0.2531], ["Ni", "1a", 0, 0, 0], ["Ni", "1b", 0.5, 0.5, 0], ["Ni", "2g", 0, 0.5, 0.6296], ["Rh", "1c", 0.5, 0.5, 0.5], ["Sb", "1d", 0, 0, 0.5], ["Sb", "2g", 0, 0.5, 0.8678]], "relaxed_in": "r²SCAN", "before_relaxation": {"source": "a calculated one from the Alexandria database", "space_group": "P-4m2", "cell": {"a": 4.198, "c": 10.679}, "sites": [["Ca", "2g", 0, 0.5, 0.2553], ["Ni", "1a", 0, 0, 0], ["Ni", "1b", 0.5, 0.5, 0], ["Ni", "2g", 0, 0.5, 0.6349], ["Rh", "1c", 0.5, 0.5, 0.5], ["Sb", "1d", 0, 0, 0.5], ["Sb", "2g", 0, 0.5, 0.8673]]}}, "notes_on_the_results": {"notes": ["The formation energy is relative to fcc Ca, ferromagnetic fcc Ni, fcc Rh and rhombohedral Sb.", "The magnetic order is undecided, since the lowest states are too close to rank with confidence. DFT often gives a metal weak moments that the real one lacks, so this one's may not be real."]}, "run_times": {"relaxation_and_ground_state": ["The learned potential PET-OMat, first guess at the structure, which DFT may not use (10 atoms): 10 s on 4 vCPUs (AMD EPYC).", "r²SCAN single point, 7 runs (10 atoms): from 14 s (196 k-points, light settings) to 44 s (196 k-points, spin-polarised, light settings) on 4 vCPUs (Intel Xeon), summing to 3.7 min.", "r²SCAN single point, 8 runs (spin-polarised): from 11 s (10 atoms, 486 k-points) to 63 s (20 atoms, 108 k-points, light settings) on 16 vCPUs, summing to 4.2 min.", "r²SCAN relaxation (10 atoms, 196 k-points, spin-polarised, 5 steps): 23 s on 16 vCPUs (Intel Xeon).", "r²SCAN single point with band energies (20 atoms, 288 k-points, bands at 77 k-points, spin-polarised): 3.5 min on 16 vCPUs (Intel Xeon).", "r²SCAN single point with density of states, 2 runs (20 atoms, 50 k-points, 400-point k-mesh for the density of states, spin-polarised): 33 to 52 s each on 16 vCPUs.", "r²SCAN+SOC single point with density of states (20 atoms, 50 k-points, 400-point k-mesh for the density of states): 69 s on 16 vCPUs (AMD EPYC).", "Together these used 3.1 vCPU-hours."]}}